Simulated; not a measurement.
{"reaction": "[Ce(HO₂)(H₂O)₇]³⁺ + e⁻ ⇌ [Ce(HO₂)(H₂O)₆]²⁺ + H₂O", "what": "Reduction of Ce(IV) with 1 × peroxide, at a net charge of +3, to Ce(III), with no proton", "ligand": {"name": "peroxide", "as_a_neutral_molecule": "H₂O₂", "SMILES_without_its_movable_protons,_and_with_its_donors_numbered": "[O-:1][O-:2]"}, "about": "An equilibrium in water at 25 °C and infinite dilution, of the sort that decides what wet etches, cleans and polishes dissolve and keep in solution. A complex here has one central atom, and is given in its lowest form found, with whatever number of bound waters that has. Ions and ligands are crossed to fill series, so many of these species would really precipitate, polymerise or react further, or form too slowly to be seen, and none of that is considered.", "series": ["Reduction of M(IV) with 1 × peroxide, at a net charge of +3, to M(III), with no proton", "Reduction of Ce(IV) with 1 × L, at a net charge of +3, to Ce(III), with no proton", "Reduction of Ce(IV) with n × peroxide, at a net charge of +4 − n, to Ce(III), with no proton", "Reduction of Ce(IV) with 1 × peroxide, at a net charge of q, to Ce(III), with no proton"], "method": {"solvent": "There are two models of the water, both inside a continuum. The fuller one gives each solute 12 explicit outer waters, beyond any that are bound to its centre. The other has no outer waters. The continuum has no hydrogen bonds, and hydrates small or highly charged ions too weakly, so without outer waters a reaction that neutralises charge is often too favourable by many powers of ten.", "structures": "The learned potential OrbMol-v2, with a cheap continuum and corrections from DFT, searched the number of bound waters, the donors, the protons' places, the shape and the conformation. The lowest forms were then relaxed in B3LYP-D4 by PySCF, in C-PCM water with SMD's radii, with def2-SVP on H to F, def2-TZVP on heavier atoms (less the main groups' f functions), and diffuse functions on N, chalcogens and halogens. They were ranked by their free energy in ωB97M-V, the main method, less 8 kJ/mol for each bound water, which is our estimate of its gain from outer waters. The lowest was given outer waters, as were any close second and any likely form with one or two more bound waters, which may last only among outer ones. The lowest of those was then taken, by that method and the potential's vibrations, or by DFT's own where those were in doubt. It's used in every method. The model with no outer waters uses the form from which that cluster was begun, which needn't be its own lowest. Except under its clusters, a species is described below as it is with no outer waters.", "outer_waters": "The learned potential searched about 250 arrangements of the outer waters on that form, and B3LYP-D4 relaxed the whole of the likeliest cluster in which the solute keeps its protons and ligands. Its vibrations are from one-sided differences of DFT's forces, less the potential's estimate of their anharmonic error. A solute X has the chemical potential of X(H₂O)₁₂, less that of (H₂O)₁₂ at a twelfth of the liquid's concentration. One minimum so stands for the liquid's many arrangements. Bound waters may come off as it relaxes, which leaves more than 12 outer ones, and those further ones are subtracted at water's own chemical potential. The solute's conformation isn't searched again among the waters, so it may keep an inner hydrogen bond that they would really open. A free ligand, or an ion with only water's ligands, usually has the mean of two or three independent searches. Any CCSD(T) value with outer waters is ωB97M-V's, plus what CCSD(T) changes in the reaction without them, in which each proton is for this counted as H₃O⁺ less H₂O. There is none if a species has another form among the waters.", "free_energies": "All methods share the terms for nuclear motion: a rigid rotor with B3LYP-D4's unscaled harmonic vibrations, from differences of its forces, with Grimme's free-rotor entropy for modes under about 100 cm⁻¹. Small imaginary wavenumbers, which waters' nearly free turns often give, count as real. The terms include the spin's multiplicity and the symmetry number, which for a complex and its clusters is that of its donors on the nearest ideal polyhedron, halved if it's chiral and its ligand isn't. A linear complex has the whole molecule's, if that is larger. Other forms, conformers and orbital degeneracy aren't counted. Solutes are at 1 mol/L, and water is the pure liquid.", "stand_ins": "So it searched again, with a closed-shell element standing in for the centre, for the forms and outer waters of [Ce(HO₂)(H₂O)₇]³⁺, and for the forms and outer waters of [Ce(HO₂)(H₂O)₆]²⁺. DFT relaxed both results with the real element, and the second was taken if it was clearly lower or a new form.", "energies": "Final energies are single points by PySCF, in the def2-TZVPD basis with density fitting, in SMD's continuum of water at 25 °C, with SMD18's radii for Br and I and at least 2 Å for each metal. Elements past Kr have def2's scalar-relativistic core potentials, and there is no other relativity, no spin–orbit coupling and no counterpoise correction. The second continuum is C-PCM, with 1.2 times the van der Waals radii (1.32 Å for H, and at least 2.4 Å for metals) and no surface tensions. The values in a vacuum are on the same structures. There most ions with two or more negative charges don't bind their last electrons, which only the basis holds in. Ce has def2-TZVP, with no diffuse functions. Open shells are unrestricted. Several fillings of the centre's open shell were tried where its levels lie close. ", "water": "With outer waters, a water molecule's chemical potential is the step from (H₂O)₁₂ to (H₂O)₁₃, by the means of about 16 searches of each. Without them, it's that of one molecule in the continuum, at 55.34 mol/L.", "protons": "With outer waters, the proton's chemical potential is calculated, as the step from (H₂O)₁₂ to H⁺(H₂O)₁₂. Without them it isn't calculated: its hydration free energy is −1112.5 kJ/mol, which Tissandier and colleagues derived from measurements (as given by Kelly, Cramer and Truhlar, J. Phys. Chem. B 111, 408).", "electrons": "The electron is at the standard hydrogen electrode, with H₂ gas at 1 bar calculated in the same method.", "properties": "Charges, spins and Wiberg's bond orders are of ωB97M-V's orbitals in SMD, in intrinsic atomic orbitals that are built on the free atoms' Hartree–Fock orbitals. The frontier levels are that calculation's too, where the lowest empty one is often a diffuse state, and the dipole is about the centre of mass.", "tests": "Of 464 species that were searched again with twice the starts, 13 came out over 14 kJ/mol lower with outer waters, which is 2.5 powers of ten in a constant, and 13 as much higher. The largest fall was 25 kJ/mol. Of 925 searches of outer waters on ions that had several, 1 ended over 25 kJ/mol above their middle one, or the lower of two. Such a stray is left out, but wouldn't be noticed in a complex with a ligand, which nearly always has only one. In 189 reactions with no outer waters, ωB97M-V/def2-QZVPPD was 2.9 kJ/mol from the main method on average (4.2% of their free energies' mean size). In 189 reactions with no outer waters, ωB97M-V by Psi4 was 0.9 kJ/mol from the main method on average (1.3% of their free energies' mean size).", "runs": "The runs below include those on rival forms, whose warnings needn't apply to the forms that are used."}, "results": [{"model": "with 12 outer waters", "equation": "[Ce(HO₂)(H₂O)₇]³⁺ + e⁻ ⇌ [Ce(HO₂)(H₂O)₆]²⁺ + H₂O", "known_error": "Against 76 potentials that were measured, or follow from measured constants, ωB97M-V's values with 12 outer waters were 0.20 V off on average (34% of their mean size), with a mean error of +0.12. The other methods' average misses were: PBE0-D3(BJ) 0.19, r²SCAN-D4 0.31, CCSD(T) 0.08 (on 12). Between like-charged cases that differ only in the ion or the ligand, the 104 changes were off by 35% of their measured mean size, and 96% of the 83 of 0.2 V or more had the right sign. Within one oxidation state, the 46 changes were off by 14% of their measured mean size, and 100% of the 35 of 0.2 V or more had the right sign. The check of ωB97M-V, whose marks were 0.3 V, 50% and 85%, was passed. For the 11 with this case's charges, the mean error was +0.10, with a standard deviation of 0.11. For the 3 with this ion, the mean error was +0.38. Too few have this ligand to give an error for those.", "scatter": "Independent searches of one solute's outer waters scatter by about 6 kJ/mol, which here is a standard deviation of about 0.08 in the value.", "standard potential against the hydrogen electrode, in V": {"ωB97M-V": 1.51, "PBE0-D3(BJ)": 1.62, "r²SCAN-D4": 0.56}, "agreement": "The 3 methods agree in sign, and span 1.06, or 70% of ωB97M-V's value. They share the structures and the model of the water, whose errors aren't in that spread."}, {"model": "with no outer waters", "equation": "[Ce(HO₂)(H₂O)₇]³⁺ + e⁻ ⇌ [Ce(HO₂)(H₂O)₆]²⁺ + H₂O", "known_error": "Against 76 potentials that were measured, or follow from measured constants, ωB97M-V's values with no outer waters were 0.47 V off on average (83% of their mean size), with a mean error of +0.43. The other methods' average misses were: PBE0-D3(BJ) 0.36, r²SCAN-D4 0.27, LC-ωPBE-D3(BJ) 0.44, CCSD(T) 0.29 (on 12). Between like-charged cases that differ only in the ion or the ligand, the 104 changes were off by 29% of their measured mean size, and 99% of the 83 of 0.2 V or more had the right sign. Within one oxidation state, the 46 changes were off by 18% of their measured mean size, and 100% of the 35 of 0.2 V or more had the right sign. The check of ωB97M-V, whose marks were 0.3 V, 50% and 85%, was missed. For the 11 with this case's charges, the mean error was +0.71, with a standard deviation of 0.29. For the 3 with this ion, the mean error was +0.79. Too few have this ligand to give an error for those.", "standard potential against the hydrogen electrode, in V": {"ωB97M-V": 1.9, "PBE0-D3(BJ)": 1.75, "r²SCAN-D4": 0.79, "LC-ωPBE-D3(BJ)": 2.16}, "agreement": "The 4 methods agree in sign, and span 1.37, or 72% of ωB97M-V's value. They share the structures and the model of the water, whose errors aren't in that spread.", "in_another_continuum": {"ωB97M-V in C-PCM": 2.23}}], "free_energy's_parts_kJ_per_mol, with H₂ as the reductant": {"ωB97M-V energy in a vacuum": 124.0, "ωB97M-V SMD solvation": 871.0, "the protons' cited hydration": -1112.5, "B3LYP-D4 nuclear motion, with spin and symmetry": -65.5, "total with no outer waters": -183.1, "ωB97M-V change to the model with outer waters": 37.7, "total with 12 outer waters": -145.3}, "species": [{"species": "[Ce(HO₂)(H₂O)₇]³⁺", "spin": "singlet", "coordination_number": 9, "shape": "distorted capped square antiprismatic", "bonds_to_the_centre": [{"donor": "O of HO₂", "B3LYP-D4_lengths_Å": [2.157], "ωB97M-V_bond_orders": [1.06]}, {"donor": "OH of HO₂", "B3LYP-D4_lengths_Å": [2.484], "ωB97M-V_bond_orders": [0.38]}, {"donor": "H₂O", "B3LYP-D4_lengths_Å": [2.459, 2.469, 2.474, 2.476, 2.501, 2.507, 2.529], "ωB97M-V_bond_orders": [0.41, 0.41, 0.41, 0.41, 0.38, 0.38, 0.36]}], "ωB97M-V_charges_e": {"Ce": 1.49, "HO₂": -0.11, "H₂O, on average": 0.23}, "the_ligands'_movable_protons_are_on": {"O, bound to the centre": 1}, "most_positive_proton": {"on": "O", "ωB97M-V_charge_e": 0.442, "B3LYP-D4_bond_length_Å": 0.972}, "ωB97M-V_levels_eV": {"highest filled": -11.145, "lowest empty": -2.477}, "ωB97M-V_dipole_D": 14.76, "ωB97M-V_SMD_solvation_energy_kJ_per_mol": -1916.8, "B3LYP-D4_zero_point_energy_kJ_per_mol": 484.7, "symmetry_number": 1, "searched": {"relaxations by the learned potential": 528, "constitutions ranked by DFT": 72, "forms that DFT began to relax": 15}, "other_forms": [{"form": "[Ce(HO₂)(H₂O)₈]³⁺", "spin": "singlet", "shape": "bicapped square antiprismatic", "donors": {"O of HO₂": 1, "OH of HO₂": 1, "H₂O": 8}, "the_ligands'_movable_protons_are_on": {"O, bound to the centre": 1}, "free_energy_above_it_with_no_outer_waters_kJ_per_mol": {"ωB97M-V": 18.4, "PBE0-D3(BJ)": 23.9, "r²SCAN-D4": 13.9, "LC-ωPBE-D3(BJ)": 25.6}}, {"form": "[Ce(HO₂)(H₂O)₆]³⁺", "spin": "singlet", "shape": "square antiprismatic", "donors": {"OH of HO₂": 1, "O of HO₂": 1, "H₂O": 6}, "the_ligands'_movable_protons_are_on": {"O, bound to the centre": 1}, "free_energy_above_it_with_no_outer_waters_kJ_per_mol": {"ωB97M-V": 8.5, "PBE0-D3(BJ)": 3.1, "r²SCAN-D4": 11.1, "LC-ωPBE-D3(BJ)": 0.9}}], "B3LYP-D4_harmonic_wavenumbers_cm⁻¹": "66i 28i 39 63 71 78 92 96 106 108 118 125 127 130 137 141 157 162 166 179 190 214 221 241 249 253 265 272 290 302 321 326 332 344 360 384 452 470 474 482 503 513 521 552 602 950 1358 1541 1555 1556 1556 1561 1564 1571 3600 3732 3734 3737 3738 3740 3740 3742 3812 3815 3820 3820 3822 3822 3823", "B3LYP-D4_atoms_Å": "Ce 0.000 0.000 0.000; O 1.389 1.603 0.394; O 0.884 2.179 -0.801; O -0.084 -2.379 -0.683; O -1.613 1.767 0.632; O -1.241 0.326 -2.097; O -2.270 -0.954 0.471; O 1.699 -0.265 -1.854; O 1.980 -1.146 1.012; O -0.242 -0.134 2.453; H 1.562 1.967 -1.479; H 0.590 -2.670 -1.320; H -0.928 -2.747 -0.991; H -1.502 2.648 0.238; H -2.549 1.531 0.516; H -1.774 1.136 -2.162; H -1.824 -0.402 -2.372; H -2.748 -1.298 -0.302; H -2.286 -1.667 1.132; H 1.341 -0.592 -2.696; H 2.458 -0.835 -1.644; H 2.819 -0.658 0.984; H 2.182 -2.048 0.715; H -1.109 0.067 2.845; H 0.089 -0.929 2.903", "forms_compared_with_outer_waters": {"about": "Each is from its own search, and as DFT left it. Their free energies are by ωB97M-V and the learned potential's vibrations, and are unsure by about 10 kJ/mol. ", "forms": [{"form": "[Ce(HO₂)(H₂O)₇]³⁺", "spin": "singlet", "shape": "tricapped trigonal prismatic", "donors": {"O of HO₂": 1, "OH of HO₂": 1, "H₂O": 7}, "the_ligands'_movable_protons_are_on": {"O, bound to the centre": 1}, "free_energy_kJ_per_mol": 0}, {"form": "[Ce(HO₂)(H₂O)₈]³⁺", "spin": "singlet", "shape": "bicapped square antiprismatic", "donors": {"O of HO₂": 1, "OH of HO₂": 1, "H₂O": 8}, "the_ligands'_movable_protons_are_on": {"O, bound to the centre": 1}, "free_energy_kJ_per_mol": 13}]}, "its_clusters_with_outer_waters": [{"hydrogen_bonds_given_to_the_outer_waters": 13, "hydrogen_bonds_taken_from_them": 1, "ωB97M-V_charge_on_them_e": 0.88, "B3LYP-D4_bonds_to_the_centre_Å": {"O of HO₂": [2.181], "OH of HO₂": [2.508], "H₂O": [2.44, 2.441, 2.465, 2.469, 2.486, 2.498, 2.539]}, "ωB97M-V_chemical_potential_less_that_with_no_outer_waters_kJ_per_mol": -40.9}], "the_first_cluster's_B3LYP-D4_atoms_Å": "Ce 0.000 0.000 0.000; O 1.794 1.201 -0.311; O 1.170 1.616 -1.521; O -0.478 -2.372 0.323; O -1.016 2.262 0.174; O -1.271 0.079 -2.110; O -2.357 -0.270 0.683; O 1.245 -1.155 -1.831; O 1.972 -1.068 1.190; O -0.084 0.372 2.410; H 1.568 1.029 -2.200; H 0.095 -3.062 -0.101; H -1.405 -2.692 0.157; H -1.748 2.371 -0.480; H -1.414 2.399 1.069; H -1.838 0.887 -2.147; H -1.881 -0.681 -2.229; H -3.099 -0.143 0.044; H -2.664 -0.953 1.327; H 0.663 -1.753 -2.366; H 1.964 -1.736 -1.490; H 1.731 -1.487 2.031; H 2.402 -1.778 0.652; H -0.780 1.026 2.678; H -0.266 -0.482 2.870; O -1.497 -5.936 0.005; H -1.341 -6.344 0.873; H -1.839 -6.657 -0.548; O -2.940 2.201 -1.771; H -3.683 1.582 -1.590; H -3.258 2.854 -2.412; O -4.394 -0.008 -1.127; H -5.297 -0.214 -0.841; H -4.097 -0.767 -1.674; O 2.891 -2.930 -0.541; H 2.260 -3.678 -0.645; H 3.779 -3.272 -0.722; O -2.957 -2.146 -2.340; H -3.024 -2.708 -1.527; H -3.537 -2.548 -3.005; O -2.894 -3.526 -0.015; H -3.215 -3.253 0.871; H -2.538 -4.439 0.062; O -0.570 -2.239 3.115; H -0.037 -2.836 3.662; H -0.384 -2.476 2.179; O -1.853 2.360 2.771; H -2.777 2.177 2.998; H -1.560 3.107 3.354; O -3.214 -2.229 2.409; H -2.368 -2.330 2.905; H -3.899 -2.036 3.067; O 0.664 -4.447 -1.008; H 0.305 -4.089 -1.851; H -0.008 -5.084 -0.680; O -0.357 -2.965 -3.107; H -1.294 -2.722 -2.932; H -0.291 -3.118 -4.061; O -0.896 4.394 4.297; H -0.776 4.158 5.231; H -1.455 5.187 4.316"}, {"species": "[Ce(HO₂)(H₂O)₆]²⁺", "spin": "doublet", "spins_tried": ["doublet"], "ωB97M-V_⟨S²⟩": 0.751, "coordination_number": 8, "shape": "distorted square antiprismatic", "bonds_to_the_centre": [{"donor": "O of HO₂", "B3LYP-D4_lengths_Å": [2.296], "ωB97M-V_bond_orders": [0.66]}, {"donor": "OH of HO₂", "B3LYP-D4_lengths_Å": [2.549], "ωB97M-V_bond_orders": [0.28]}, {"donor": "H₂O", "B3LYP-D4_lengths_Å": [2.583, 2.585, 2.585, 2.587, 2.607, 2.616], "ωB97M-V_bond_orders": [0.3, 0.3, 0.3, 0.29, 0.28, 0.28]}], "ωB97M-V_charges_e": {"Ce": 1.49, "HO₂": -0.47, "H₂O, on average": 0.16}, "ωB97M-V_spin_on_the_centre": 1.01, "the_ligands'_movable_protons_are_on": {"O, bound to the centre": 1}, "most_positive_proton": {"on": "O", "ωB97M-V_charge_e": 0.43, "B3LYP-D4_bond_length_Å": 0.971}, "ωB97M-V_levels_eV": {"highest filled": -8.804, "lowest empty": 0.239}, "ωB97M-V_dipole_D": 17.52, "ωB97M-V_SMD_solvation_energy_kJ_per_mol": -1015.1, "B3LYP-D4_zero_point_energy_kJ_per_mol": 411.5, "symmetry_number": 0.5, "searched": {"relaxations by the learned potential": 792, "constitutions ranked by DFT": 86, "forms that DFT began to relax": 18}, "other_forms": [{"form": "[Ce(HO₂)(H₂O)₇]²⁺", "spin": "doublet", "shape": "capped square antiprismatic", "donors": {"OH of HO₂": 1, "O of HO₂": 1, "H₂O": 7}, "the_ligands'_movable_protons_are_on": {"O, bound to the centre": 1}, "free_energy_above_it_with_no_outer_waters_kJ_per_mol": {"ωB97M-V": -3.0, "PBE0-D3(BJ)": 2.2, "r²SCAN-D4": -1.3, "LC-ωPBE-D3(BJ)": 3.0}}, {"form": "[Ce(HO₂)(H₂O)₅]²⁺", "spin": "doublet", "shape": "capped trigonal prismatic", "donors": {"O of HO₂": 1, "OH of HO₂": 1, "H₂O": 5}, "the_ligands'_movable_protons_are_on": {"O, bound to the centre": 1}, "free_energy_above_it_with_no_outer_waters_kJ_per_mol": {"ωB97M-V": 9.1, "PBE0-D3(BJ)": 4.3, "r²SCAN-D4": 14.4, "LC-ωPBE-D3(BJ)": 2.9}}], "B3LYP-D4_harmonic_wavenumbers_cm⁻¹": "28i 57 60 68 69 80 81 84 89 91 93 100 108 111 115 122 130 145 209 215 221 228 232 237 242 251 255 258 264 274 302 364 372 378 388 392 393 401 456 895 1273 1561 1564 1565 1566 1566 1568 3710 3757 3758 3758 3758 3759 3759 3835 3836 3837 3837 3838 3839", "B3LYP-D4_atoms_Å": "Ce 0.000 0.000 0.000; O -0.173 -1.953 1.194; O 0.073 -1.048 2.322; O -1.879 0.222 -1.761; O 2.558 -0.477 0.160; O 1.044 2.001 1.256; O 0.387 -1.848 -1.769; O 1.067 1.252 -2.034; O -2.087 0.987 1.163; H 0.994 -1.241 2.575; H -1.665 0.064 -2.694; H -2.430 1.021 -1.753; H 2.922 -1.005 -0.568; H 3.116 0.316 0.201; H 1.686 1.807 1.958; H 1.460 2.690 0.713; H 0.823 -1.553 -2.585; H 0.886 -2.628 -1.479; H 1.957 1.618 -1.908; H 0.545 1.976 -2.417; H -1.993 1.205 2.103; H -2.522 1.756 0.761", "forms_compared_with_outer_waters": {"about": "Each is from its own search, and as DFT left it. Their free energies are by ωB97M-V and the learned potential's vibrations, and are unsure by about 10 kJ/mol. ", "forms": [{"form": "[Ce(HO₂)(H₂O)₆]²⁺", "spin": "doublet", "shape": "dodecahedral", "donors": {"O of HO₂": 1, "OH of HO₂": 1, "H₂O": 6}, "the_ligands'_movable_protons_are_on": {"O, bound to the centre": 1}, "free_energy_kJ_per_mol": 0}, {"form": "[Ce(HO₂)(H₂O)₇]²⁺", "spin": "doublet", "shape": "capped square antiprismatic", "donors": {"OH of HO₂": 1, "O of HO₂": 1, "H₂O": 7}, "the_ligands'_movable_protons_are_on": {"O, bound to the centre": 1}, "free_energy_kJ_per_mol": 8}]}, "its_clusters_with_outer_waters": [{"hydrogen_bonds_given_to_the_outer_waters": 13, "hydrogen_bonds_taken_from_them": 4, "ωB97M-V_charge_on_them_e": 0.57, "B3LYP-D4_bonds_to_the_centre_Å": {"O of HO₂": [2.353], "OH of HO₂": [2.562], "H₂O": [2.546, 2.572, 2.577, 2.578, 2.615, 2.619]}, "ωB97M-V_chemical_potential_less_that_with_no_outer_waters_kJ_per_mol": -19.2}], "the_first_cluster's_B3LYP-D4_atoms_Å": "Ce 0.000 0.000 0.000; O -0.245 -1.979 1.249; O 0.075 -1.050 2.335; O -2.033 0.049 -1.583; O 2.583 -0.432 0.000; O 0.981 1.872 1.466; O 0.421 -1.732 -1.863; O 0.789 1.799 -1.726; O -2.057 0.931 1.176; H 1.038 -1.232 2.533; H -1.857 0.191 -2.546; H -2.608 0.801 -1.331; H 2.896 -1.202 -0.520; H 3.310 0.228 0.074; H 1.648 1.603 2.138; H 1.453 2.524 0.904; H 0.679 -1.209 -2.658; H 1.223 -2.263 -1.644; H 1.462 2.404 -1.335; H 0.059 2.369 -2.070; H -1.960 1.134 2.133; H -2.498 1.676 0.718; O 2.728 -2.972 -1.031; H 2.417 -3.450 -0.219; H 3.244 -3.606 -1.550; O -3.144 2.543 -0.777; H -4.051 2.834 -0.955; H -2.589 2.903 -1.510; O 1.644 -3.875 1.284; H 0.873 -3.236 1.287; H 1.265 -4.760 1.387; O -3.071 -0.072 -6.302; H -2.829 0.336 -7.149; H -3.035 -1.027 -6.474; O 3.088 1.140 3.137; H 3.053 0.172 3.272; H 3.275 1.529 4.005; O 2.707 -1.551 2.523; H 2.649 -2.518 2.405; H 2.766 -1.199 1.603; O 2.572 3.300 -0.326; H 3.370 2.805 -0.020; H 2.823 4.232 -0.398; O -1.519 0.743 -4.179; H -2.033 0.432 -4.961; H -0.585 0.464 -4.307; O 4.348 1.537 0.712; H 4.076 1.455 1.657; H 5.316 1.494 0.699; O -1.461 0.787 3.851; H -0.907 0.062 3.497; H -0.829 1.437 4.194; O 1.124 0.088 -3.821; H 1.944 0.111 -4.336; H 1.206 0.784 -3.124; O -1.386 3.079 -2.807; H -1.292 3.886 -3.334; H -1.518 2.338 -3.451"}], "run_times": ["a search by a learned potential (OrbMol-v2, with a cheap continuum), with single points by B3LYP-D4 in C-PCM water in PySCF, 3 runs (3 to 31 atoms): 18 to 1,348 s each on 8 vCPUs (AMD EPYC).", "relaxation of the likeliest forms by B3LYP-D4 in C-PCM water, in PySCF, 9 runs (22 to 31 atoms): 310 to 2,085 s each on 16 vCPUs (AMD EPYC, Intel Xeon).", "a search by a learned potential (OrbMol-v2, with a cheap continuum), with single points and forces by B3LYP-D4 in C-PCM water in PySCF, 4 runs (22 to 31 atoms): 959 to 2,070 s each on 8 vCPUs (AMD EPYC).", "a search by a learned potential (OrbMol-v2, with a cheap continuum and a closed-shell stand-in for the centre), with single points and forces by B3LYP-D4 in C-PCM water in PySCF, 3 runs (28 to 31 atoms): 1,644 to 2,589 s each on 8 vCPUs (AMD EPYC).", "relaxation of the likeliest forms by B3LYP-D4 in C-PCM water, in PySCF (3 atoms): 17 s on 4 vCPUs (AMD EPYC).", "vibrations by B3LYP-D4 in C-PCM water, in PySCF, 2 runs (2 to 3 atoms): 5 to 7 s each on 4 vCPUs (AMD EPYC).", "def2-TZVPD single points in PySCF, in four functionals in SMD water, and in ωB97M-V also in C-PCM and a vacuum, 13 runs (2 to 25 atoms): 5 to 1,879 s each on 4 vCPUs (AMD EPYC, Intel Xeon).", "def2-TZVPD single points in PySCF, in four functionals in SMD water, and in ωB97M-V also in C-PCM and a vacuum, 4 runs (28 to 31 atoms): 815 to 1,428 s each on 8 vCPUs (AMD EPYC, Intel Xeon).", "vibrations by B3LYP-D4 in C-PCM water, in PySCF, 7 runs (19 to 28 atoms): 454 to 2,035 s each on 16 vCPUs (AMD EPYC).", "a search of outer waters by a learned potential (OrbMol-v2, with a cheap continuum), 4 runs (58 to 64 atoms): 1,395 to 1,848 s each on 32 vCPUs (AMD EPYC).", "relaxation with outer waters by B3LYP-D4 in C-PCM water, in PySCF, 8 runs (58 to 64 atoms): 1,067 to 2,577 s each on 32 vCPUs (AMD EPYC, Intel Xeon).", "a search of outer waters by a learned potential (OrbMol-v2, with a cheap continuum), with a closed-shell stand-in for the centre, 4 runs (58 to 64 atoms): 1,306 to 2,402 s each on 32 vCPUs (AMD EPYC, Intel Xeon).", "def2-TZVPD single points in PySCF, in three functionals in SMD water, 4 runs (58 to 64 atoms): 1,096 to 1,599 s each on 32 vCPUs (AMD EPYC, Intel Xeon).", "vibrations with outer waters by B3LYP-D4 in C-PCM water, in PySCF, 9 runs (58 to 61 atoms): 2,019 to 3,977 s each on 32 vCPUs (AMD EPYC, Intel Xeon).", "relaxation of the likeliest forms by B3LYP-D4 in C-PCM water, in PySCF (16 atoms): 456 s on 8 vCPUs (AMD EPYC).", "a search by a learned potential (OrbMol-v2, with a cheap continuum and a closed-shell stand-in for the centre), with single points by B3LYP-D4 in C-PCM water in PySCF (28 atoms): 1,087 s on 8 vCPUs (Intel Xeon).", "relaxation by B3LYP-D4 in C-PCM water, in PySCF (2 atoms): 17 s on 4 vCPUs (AMD EPYC)."]}